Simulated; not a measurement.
{"formula": "GaTeCl", "space_group": "Pnnm", "property": "point defect", "of": {"defect": "interstitial Te"}, "method": {"name": "r²SCAN+rVV10 supercell at one k-point, searched from several starting structures in PBEsol, corrected for its size, and set against HSE06's band edges", "program": "VASP 6.6.1, with our DFT code for the band edges and the permittivity, and pydefect 0.10.1 for the correction"}, "notes": ["Charges from +4 to −2 were calculated, in a supercell of 48 atoms whose images lie 10.0 Å apart. There, at one mean-value k-point, away from Γ, VASP relaxed 32 defect structures with PBEsol, and then, with r²SCAN+rVV10, the best at each charge that the defect held. A relaxation stops, often at its first step in the second functional, once it is predicted to gain under 4 meV more in the first or 8 meV in the second, and that gain is counted. One that runs out of steps may have up to 50 meV left. The size correction (after Kumagai and Oba) uses a static permittivity of 5.5 to 11.6 by axis.", "The remaining notes are on the crystal's structure and ground state.", "The gap in r²SCAN+rVV10 is typically 20 to 30% too narrow, by our tests.", "With spin–orbit coupling a gap in r²SCAN+rVV10 is usually too narrow, so it needn't be nearer the real one than the gap without."], "caution": "The crystal's structure or ground state is in some doubt; see the notes after the results.", "values": {"host_band_gap_eV": 3.03, "stable_charges": [4, 3, 2, 1, 0, -2], "further_charges_may_be_stable": true, "transition_levels": [{"charges": "+4/+3", "above_valence_band_eV": 0.06, "below_conduction_band_eV": 2.97}, {"charges": "+3/+2", "above_valence_band_eV": 0.26, "below_conduction_band_eV": 2.77}, {"charges": "+2/+1", "above_valence_band_eV": 0.74, "below_conduction_band_eV": 2.29}, {"charges": "+1/0", "above_valence_band_eV": 0.81, "below_conduction_band_eV": 2.22}, {"charges": "0/-2", "above_valence_band_eV": 2.38, "below_conduction_band_eV": 0.65}], "formation_energy_with_fermi_level_at_valence_band_top_eV": {"+4": -0.07, "+3": -0.01, "+2": 0.25, "+1": 0.99, "0": 1.8, "-1": 4.51, "-2": 6.56}, "formation_energy_with_fermi_level_in_mid_gap_eV": 1.8, "growth_for_these_energies": {"favours_the_defect": "most", "chemical_potentials_from_elements_at_0_K_eV": {"Te": 0.0}, "in_equilibrium_with": ["elemental Te"]}, "opposite_growth": {"chemical_potentials_from_elements_at_0_K_eV": {"Te": -0.6}, "in_equilibrium_with": ["solid Ga₃Te₃Cl from the Materials Project", "solid GaCl₂ (structure by analogy)"], "adds_to_formation_energy_eV": 0.6}, "unpaired_electrons": {"+4": 0, "+3": 1, "+2": 0, "+1": 1, "0": 0, "-2": 0}, "capture_of_a_carrier": {"charge_before": -2, "captures": "hole", "zero_phonon_line_eV": 2.04, "relaxation_energy_eV": 0.45, "mean_phonon_energy_meV": 17, "huang_rhys_factor": 27.2, "classical_barrier_to_nonradiative_capture_eV": 1.39, "emission_peak_if_radiative_eV": 1.59, "emission_width_at_300_K_eV": 0.37}}, "structure": {"cell": {"a": 5.847, "b": 14.401, "c": 4.086}, "sites": [["Ga", "4g", 0.0168, 0.1875, 0], ["Te", "4g", 0.2417, 0.3455, 0], ["Cl", "4g", 0.2622, 0.0727, 0]], "relaxed_in": "r²SCAN+rVV10", "starting_structure": "a measured one from the Crystallography Open Database"}, "ground_state": {"method": "r²SCAN+rVV10", "program": "our DFT code", "energy_above_hull_meV_per_atom": 0, "magnetic_order": "none"}, "notes_on_the_results": {"notes": ["Aligned by the mean electrostatic potential, HSE06's valence-band top lies 0.25 eV below r²SCAN+rVV10's, and its conduction-band bottom 0.26 eV above r²SCAN+rVV10's, whose gap is 2.52 eV with the supercell's settings. These values leave out spin–orbit coupling, which narrows the ground state's gap by 0.16 eV. Unless it is said below, a deep level stays put while those edges move, so its depth changes by that edge's shift.", "The level (0/−2) takes more than one electron at once (negative U), and there the charge −1 lies 0.34 eV higher.", "At a charge of −2, it has 2 Ga at 2.58 Å, and 2 Cl atoms have moved 1.2 to 1.3 Å away from it. At a charge of 0, it has 2 Ga at 2.59 Å and 1 Te at 2.71 Å, and one Te atom has moved 1.4 Å away from it. At a charge of +1, with one unpaired electron and 60% of the atoms' spin on one Te, it has 2 Ga at 2.63 Å and 1 Te at 2.72 Å, and one Te atom has moved 1.4 Å away from it. At a charge of +2, it has 2 Cl at 2.64 Å and 2 Te at 2.97 Å, and 2 Cl atoms have moved 0.9 Å away from it. At a charge of +3, with one unpaired electron and 58% of the atoms' spin on one Te, it has 4 Cl at 2.61 to 3.08 Å and 2 Te at 3.00 Å.", "At a charge of −2 the defect can capture a hole from the valence-band top, which frees 2.04 eV. The atoms then move, by 8.4 amu^½ Å in mass-weighted distance, and give 0.45 eV to phonons, so the emission peaks at 1.59 eV. Of that relaxation, 0.08 eV is the correction for the cell's size, mostly for the ions' polarisation beyond it. The motion and its forces are only those within the cell. By the forces that set off that motion, the phonons' mean energy is 17 meV, and so the Huang–Rhys factor is 27. That makes the band 0.21 eV wide at half its height in the cold, and 0.37 eV at 300 K. The two states' parabolas cross 1.4 eV up, which is the classical barrier to capture without light. Any error in HSE06's gap passes into these energies. This capture is at the level (−1/−2), 2.04 eV above the valence-band top and 0.98 eV below the conduction-band bottom. That isn't among the levels above, since the state at a charge of −1 misses being stable by 0.34 eV where it comes nearest. In that state, with one unpaired electron and 72% of the atoms' spin on two Te, it has 2 Ga at 2.67 Å and 1 Te at 3.06 Å, and 2 Cl atoms have moved 1.2 to 1.3 Å away from it. Stiff modes rule the phonons' mean energy, so the Huang–Rhys factor is a lower bound. In our tests in GaN, this method's emission peaks were 0.15 to 0.9 eV too low.", "At a charge of +4 at least one starting structure didn't settle, or rearranged the whole cell, and is left out. That near the valence-band top, and at so high a charge, (+4/+3) and (+3/+2) may not lie in the gap at all, given the error of the correction for the cell's size. The search stops at a charge of +4, though the defect has more electrons to lose. So a level may be missing, and the formation energy too high where the Fermi level is low.", "Cl₂ is taken as no richer than at 1000 K and 1 bar, and all else is at 0 K. With the Fermi level less than 0.02 eV above the valence-band top its energy is below zero, so it would form until it had pushed the Fermi level back.", "The size correction reaches 2.2 eV, so the energy at a charge of +4 and +3 is less sure. The level (+4/+3) lies inside r²SCAN's own valence band, and would leave the gap if it moved with that edge to HSE06's. The charges +3 and +1 are stable by 0.10 eV at most, which is within this method's error, so they may not all be stable. Its structure at a charge of +4 isn't described here, and may differ by bonds that are broken or made. Each charge's spin was chosen at a k-point that splits degenerate levels, and in PBEsol unless another came close there, so a higher one may be the true one. Only its likeliest places were calculated, so a lower one may have been missed. Only the nearest neighbours are listed, so longer bonds may be left out. HSE06 often makes so wide a gap too narrow, by a few tenths of an eV or, in the widest, by over 2 eV, so levels may lie further from one edge or both than is given, and one just inside the true gap may be missed. The edges' error also passes into the formation energies of charged states, and of those with a shallow or localised carrier.", "The remaining notes are on the crystal's structure and ground state.", "Learned potentials relaxed some other structures of this formula and put them higher, and DFT didn't calculate them, so one may still be lower."], "on_the_method": {"known_error": "This sort of defect wasn't checked systematically, but donors' levels deeper than 0.1 eV were 0.4 eV from measured ones on average, and anion vacancies' 0.6 eV; formation energies were 0.5 eV off for Schottky and Frenkel pairs, nearly all in halides, and a like calculation of neutral oxygen vacancies was 0.8 eV off."}}, "run_times": {"this_property": ["Our DFT code, r²SCAN single point, 2 runs (12 atoms): 10 s (24 k-points) and 18 s (112 k-points) on 4 vCPUs (AMD EPYC).", "Our DFT code, r²SCAN single point with band energies (12 atoms, 24 k-points, bands at 58 k-points): 9 s on 16 vCPUs (AMD EPYC).", "Our DFT code, r²SCAN single point with band energies, 2 runs (12 atoms, 24 k-points): 8 s (bands at 7 k-points) and 17 s (bands at 27 k-points) on 4 vCPUs (AMD EPYC).", "Our DFT code, HSE06 single point with band energies (12 atoms, 24 k-points, bands at 2 k-points): 72 s on 16 vCPUs (AMD EPYC).", "Our DFT code, r²SCAN single point with band energies (12 atoms, 64 k-points, bands at 4 k-points): 17 s on 4 vCPUs (Intel Xeon).", "Our DFT code, r²SCAN DFPT Γ-point phonons, permittivity and Born charges with their ground state (12 atoms, 48 k-points, 210-point k-mesh for the density and further k-points of its own for the field's response): 1.7 min on 16 vCPUs (AMD EPYC).", "pydefect, finite-size charge corrections, 36 runs: 2 to 3 s each on 4 vCPUs, summing to 90 s.", "Its runs, timed or not, include those on the perfect crystal, and any on an element, but not those behind its hull of competing phases."]}}